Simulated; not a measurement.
{"material": "amorphous Zn₆₄Sn₂₉Ga₇ oxide", "nominal_atomic_percent": {"Ga": 3.01, "O": 56.99, "Sn": 12.47, "Zn": 27.53}, "how_its_cells_were_made": "The learned potential PET-MAD-S 1.6 cooled 6 melts of about 100 atoms (starting temperature 3200 to 3700 K) at 69 to 82 K/ps, with its pressure corrected to DFT's, to 45% of their starting temperature, and then to 300 K in a few ps. VASP, in r²SCAN+rVV10 without spin, then relaxed each glass's atoms and volume at 0 K. Springs kept the hot anions from pairing. So fast a quench leaves more disorder than a real glass has, and the composition may really crystallise or unmix.", "cell": "Number 3 of 6. One cell's values scatter about the glass's.", "atoms_in_the_cell": {"Ga": 4, "O": 58, "Sn": 12, "Zn": 28}, "structure": {"method": "A learned potential's quench, last relaxed in r²SCAN+rVV10 by our DFT code.", "cubic_cell_side_angstrom": 10.625, "positions_angstrom": {"Ga": [[4.11, 1.41, 2.06], [5.22, 3.97, 3.03], [7.34, 9.22, 2.44], [2.11, 3.9, 4.15]], "O": [[9.01, 9.13, 1.73], [3.91, 5.76, 7.33], [2.36, 1.92, 1.62], [1.11, 4.26, 2.62], [5.66, 1.3, 8.55], [4.08, 7.13, 2.27], [3.27, 2.47, 7.09], [5.28, 2.12, 3.4], [2.05, 7.59, 8.36], [0.5, 4.07, 5.13], [7.06, 7.25, 9.29], [1.85, 6.86, 5.34], [2.37, 2.1, 4.52], [8.07, 2.19, 10.16], [7.26, 9.11, 6.78], [10.59, 1.04, 5.3], [8.19, 3.1, 4.56], [0.24, 2.08, 7.86], [8.83, 3.95, 7.27], [8.93, 5.65, 4.6], [7.72, 9.95, 9.43], [6.01, 3.47, 6.45], [10.08, 8.78, 5.12], [5.62, 9.46, 3.05], [7.02, 7.51, 1.45], [7.54, 8.03, 4.16], [2.4, 8.79, 0.71], [0.63, 9.97, 3.01], [6.22, 5.3, 3.93], [1.16, 4.89, 7.94], [6.4, 4.3, 9.45], [0.65, 7.29, 2.23], [9.21, 5.08, 9.79], [2.42, 9.68, 5.93], [6.98, 6.16, 6.85], [4.39, 6.22, 10.0], [4.7, 7.86, 5.29], [2.61, 0.33, 9.11], [10.43, 9.81, 7.95], [7.73, 0.18, 4.12], [1.64, 5.6, 0.15], [7.91, 1.41, 7.16], [0.06, 0.18, 0.17], [4.78, 1.64, 0.33], [3.34, 0.07, 3.06], [3.2, 3.67, 9.71], [6.75, 3.51, 1.87], [10.19, 7.81, 10.33], [3.95, 4.22, 1.68], [5.15, 0.14, 5.77], [9.78, 6.86, 7.21], [4.35, 8.66, 7.99], [7.16, 0.44, 1.57], [9.4, 2.28, 2.5], [0.36, 3.08, 10.52], [5.31, 9.42, 10.34], [9.01, 5.19, 1.9], [3.77, 4.59, 4.44]], "Sn": [[0.35, 9.12, 1.19], [3.77, 1.86, 8.94], [10.34, 3.78, 8.73], [7.38, 1.86, 3.0], [6.22, 8.87, 8.52], [6.17, 9.27, 4.99], [3.13, 7.89, 6.56], [7.4, 4.69, 5.62], [2.68, 5.73, 8.97], [6.55, 0.75, 10.36], [2.03, 3.69, 0.87], [9.78, 4.11, 3.45]], "Zn": [[8.38, 6.09, 8.31], [10.27, 6.09, 0.7], [9.31, 2.19, 6.13], [3.32, 9.23, 9.66], [1.44, 2.14, 6.29], [0.12, 7.97, 8.47], [8.66, 10.39, 7.7], [7.88, 4.13, 0.39], [9.7, 1.7, 0.66], [7.34, 2.94, 8.36], [4.99, 4.28, 0.08], [2.39, 6.87, 1.45], [0.7, 0.55, 9.05], [8.28, 8.23, 0.03], [5.32, 7.4, 0.62], [4.14, 4.05, 6.34], [9.6, 10.35, 4.03], [6.12, 1.53, 6.47], [4.53, 6.45, 4.04], [0.45, 5.76, 6.23], [0.57, 9.98, 6.18], [3.83, 9.04, 2.35], [7.7, 6.39, 2.95], [5.69, 5.82, 8.36], [1.49, 0.99, 3.13], [3.45, 0.45, 5.01], [8.67, 7.62, 5.76], [0.78, 7.92, 4.05]]}}, "density": {"method": "The volume that VASP's r²SCAN+rVV10 gave after the learned potential's quench.", "known_error": "It was 4% from the measured density (root mean square) in 45 oxide glasses and dense films.", "g_per_cm3": 6.18}, "thermal_conductivity": {"method": "Calculated by the harmonic theory of Allen and Feldman, in r²SCAN+rVV10 without spin, by our plane-wave PAW DFT code. That relaxed the cell's atoms again at its volume, to 0.003 eV/Å, and found its force constants by perturbation theory, at 500 eV and Γ. They were interpolated to 4×4×4 wavevectors, with the long-ranged forces of the Born charges. A mode's diffusivity sums its couplings to the others by the heat flux, and we gave that sum's delta function a Gaussian's standard deviation of 0.96 meV, which is four spacings of the lower half of the modes. The modes have Bose–Einstein statistics, and the structure is frozen at every temperature. Anharmonicity, the long free paths of sound waves, any electrons' heat and a film's interfaces are left out.", "known_error": "It usually reads low, and it failed its check on films. For about 55 bulk oxide glasses at room temperature, it gave a median 0.8 of the measured value, and 0.65 to 1.1 for eight in ten. About a quarter of those were measured as diffusivities, which we multiplied by our own heat capacities. For 19 oxide and nitride films the median was 0.8 too, but that range was 0.5 to 1.6, and it predicted the changes between one laboratory's films no better than assuming none. In–Zn and In–Ga–Zn oxides read 0.45 to 0.75, and no oxide of Hf or Zr could be checked. Other temperatures are nearly unchecked, and the cold values can be much lower still, as Si₃N₄'s was at 100 K.", "cautions": ["Some of these results are doubtful; see the notes after them."], "at_300_k_w_per_m_k": 0.863, "along_x_y_and_z_at_300_k_w_per_m_k": [0.949, 0.747, 0.892], "by_temperature_w_per_m_k": {"100 K": 0.501, "150 K": 0.651, "200 K": 0.75, "250 K": 0.817, "300 K": 0.863, "400 K": 0.917, "500 K": 0.947, "600 K": 0.964}, "notes_on_the_results": {"cautions": ["In this cell, the Bragg reflections are near or over our limit for a glass, so there may be some crystalline order."]}}, "dielectric_response": {"method": "Perturbation theory in r²SCAN+rVV10 by our DFT code, on a shifted 2×2×2 mesh, with the ions' part from the harmonic modes at Γ. One soft mode can dominate that part in a cell.", "known_error": "These weren't themselves checked against measurements. In 356 oxide cells both constants were a median 2% above those of a method in VASP, whose static constant erred by about 25% against measured oxides. That one was 1.6 to 1.8 times too high for five of nine films with much La or Zr, and only 0.4 to 0.6 of the four highest measured constants, those of Nb₂O₅, SrTa₂O₆, LaLuO₃ and a bismuth borate.", "electronic_dielectric_constant": 4.3, "static_dielectric_constant": 15.0, "mean_born_charges_e": {"Ga": 2.95, "O": -2.08, "Sn": 3.99, "Zn": 2.18}}, "run_times": ["r²SCAN+rVV10 relaxation, perturbation theory with a field and Allen–Feldman sums in our DFT code (102 atoms): 649 s on 16 vCPUs (AMD EPYC)."]}